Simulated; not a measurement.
{"step": "CH2CCH* → CHCCH* + H*", "face": "Ru(10-11)", "about": "Part of a network of reactions for the thermal atomic layer deposition of Ru on itself. The slab was cut from the crystal at rev-vdW-DF2's lattice (a = 2.711, c = 4.276 Å), and is 6.5 Å thick, with its lowest 50% of atoms held. In rev-vdW-DF2 its surface energy is 10% above that of the lowest face that was tried, (0001). In rev-vdW-DF2's tests of this slab with Cl, CO and an adatom, a finer k-mesh than the energies' moved an energy of adsorption by up to 0.02 eV (1.0%), a wider cell (where the site was the same) by 0.008 eV (0.4%), and more held layers by 0.09 eV (4.8%), where the percentages are of those energies' mean size.", "method": "Plane-wave PAW DFT in our DFT code. rev-vdW-DF2 made the structures and vibrations, from starts that learned potentials proposed, and r²SCAN+rVV10, optB88-vdW and RPBE are single points on those structures. optB88-vdW is close kin to rev-vdW-DF2, so their agreement shows little, and RPBE has no dispersion, so it binds large fragments too weakly. A star marks what is adsorbed. Each fragment is alone in its cell on a clean face, where a film that grows is crowded and rough. Energies are electronic, with no zero-point energy unless they say so. The slab is Ru56, with its lowest 28 atoms held, in a cell of 0.93 nm² by 22.5 Å, with a dipole correction. Its k-mesh is 2×2 shifted for structures and 3×3 for energies, which are extrapolated from a Gaussian smearing of 0.2 eV. Each energy had a search for lower electronic states. rev-vdW-DF2's also tested for a magnet, and the other methods have spin only where it found one. Wavenumbers are with the slab held still, so by the reduced mass the stretch of a bond to one of its atoms is too low, by up to about half where that atom is much the lighter. Reactants and products are each at their lowest found, and apart, from runs that aren't among those timed here. Atoms count as bonded within 1.22 times the sum of their covalent radii plus 0.1 Å, and hollows of different stacking aren't told apart.", "search": "The learned potential PET-MAD began 18 scans and 40 guesses with the bonds half made, and refined the lowest, which it also tried at 24 other places. Another learned potential climbed from 32 copies of the lowest tops. DFT tried 4 of the lowest paths, and a lower one may exist. Moves between sites and conformers are taken to be faster than the step. One calculator jumped between all these structures, which is the likely cause of any warning on its trajectory's energy.", "known_errors": ["Against 15 barriers of small molecules on Ru, Rh, Ir and NiAl, derived from measurements (three are those of functionals that match molecular beams, one of them RPBE), the mean absolute error was 0.41 eV (46% of the mean size) in rev-vdW-DF2, 0.50 (55%) in r²SCAN+rVV10, 0.35 (39%) in optB88-vdW and 0.16 (18%) in RPBE. On average rev-vdW-DF2 put the 7 from the gas 0.56 eV (77%) too low, the 5 splittings on the surface 0.29 eV (31%) too low and the 3 recombinations 0.28 eV (22%) too high. In rev-vdW-DF2, 29 differences between them of over 0.2 eV (0.87 on average) were 58% off, and 86% had the right sign. So rev-vdW-DF2 missed our pass mark (0.2 eV and 25%, with differences under 50% off and 85% right in sign). RPBE met it. Trends between faces are barely tested. No measured case had a halogen, a precursor or a large ligand, or was on Mo or a silicide.", "A random 162 steps were searched again on PET-MAD alone, about three times as hard and from another seed. In rev-vdW-DF2 its top was over 0.1 eV lower (about 14% of a typical barrier) in 24, and that much higher in 11. Only 10 of the lower ones were converged saddles that lead to the products, and those were at most 0.5 eV lower.", "As a test of the program alone, VASP made r²SCAN+rVV10 single points on the same structures for 1099 steps of smaller fragments without spin. Its barriers differed from our DFT code's by a mean 0.004 eV (0.6% of their mean size), and by at most 0.03."], "outcome": "The top is a saddle that was converged on DFT's forces, with a negative curvature along its mode. DFT relaxations from its two sides gave the structures before and after it. Those could stop at 0.05 eV/Å, so either may be a shelf and no true minimum.", "top_above_the_reactants_eV": {"rev-vdW-DF2": 0.35, "r²SCAN+rVV10": 0.37, "optB88-vdW": 0.4, "RPBE": 0.37, "range": "0.05 eV, 13% of their mean size (0.05 eV without RPBE)"}, "reaction_energy_eV": {"rev-vdW-DF2": -0.41, "r²SCAN+rVV10": -0.5, "optB88-vdW": -0.32, "RPBE": -0.36, "range": "0.18 eV, 45% of their mean size (0.18 eV without RPBE)", "signs": "agree"}, "rates": {"about": "By transition-state theory, at kT/h over the highest in free energy of the top and the two sides, with no tunnelling, diffusion or count of equivalent paths. Where two fragments meet, a constant is per site, and is to be multiplied by both coverages. The adsorbate's atoms vibrate harmonically on a rigid slab, with imaginary modes and those under 50 cm⁻¹ raised to that, which understates the entropy of what is loosely bound.", "°C": [200, 300, 400], "forward": {"rev-vdW-DF2_zero_point_change_to_the_top_eV": -0.13, "rev-vdW-DF2_prefactor_over_the_top_at_300_°C_per_s": "7.8e+12", "log10_rate_constant_per_s": {"rev-vdW-DF2": [10.4, 10.9, 11.3], "r²SCAN+rVV10": [10.2, 10.7, 11.1], "optB88-vdW": [9.9, 10.5, 10.9], "RPBE": [10.2, 10.8, 11.1], "range": [0.5, 0.4, 0.4], "range_without_RPBE": [0.5, 0.4, 0.4]}}, "backward": {"rev-vdW-DF2_zero_point_change_to_the_top_eV": 0.0, "rev-vdW-DF2_prefactor_over_the_top_at_300_°C_per_s": "5.9e+12", "log10_rate_constant_per_s": {"rev-vdW-DF2": [4.6, 6.0, 7.1], "r²SCAN+rVV10": [3.5, 5.1, 6.3], "optB88-vdW": [5.0, 6.4, 7.4], "RPBE": [5.0, 6.4, 7.3], "range": [1.5, 1.3, 1.1], "range_without_RPBE": [1.5, 1.3, 1.1]}}}, "in_rev-vdW-DF2": {"apart": {"CH2CCH*": "C to 2 Ru (×3)", "CHCCH*": "C to 2 Ru (×2); C to 3 Ru", "H*": "H to 3 Ru"}, "along_the_path": {"before": {"eV_against_the_top_on_the_structures_mesh": -0.36, "parting_C4–H6_Å": 1.14, "bonded": "C to 2 Ru (×3)"}, "top": {"eV_against_the_top_on_the_structures_mesh": 0.0, "parting_C4–H6_Å": 1.57, "bonded": "C to 2 Ru (×3); H to 1 Ru"}, "after": {"eV_against_the_top_on_the_structures_mesh": -0.61, "parting_C4–H6_Å": 2.85, "bonded": "C to 2 Ru (×3); H to 2 Ru"}}, "at_the_top": {"bonds_to_the_slab_Å": {"C1–Ru(s)": [2.11, 2.12], "C3–Ru(s)": [2.05, 2.15], "C4–Ru(s)": [2.12, 2.18], "H6–Ru(s)": [1.68]}, "own_bonds_Å": {"C1–H2": 1.1, "C1–C3": 1.43, "C3–C4": 1.42, "C4–H5": 1.1}, "bader_charge_e": -0.75, "bader_charges_e": {"C1": -0.31, "H2": 0.07, "C3": -0.28, "C4": -0.25, "H5": 0.07, "H6": -0.04}, "work_function_eV": {"clean": 5.2, "with_it": 4.8}, "d_band_centre_of_the_bonded_atoms_when_clean_eV": -1.38, "largest_move_of_a_slab_atom_Å": 0.14, "wavenumbers_cm-1": "897i 222 269 326 383 451 506 530 586 631 810 917 995 1070 1331 1748 2949 3009", "structure_Å": "C1 0.00 0.00 1.45; H2 -0.45 -0.03 2.46; C3 1.41 0.05 1.25; C4 2.64 -0.57 1.59; H5 2.80 -1.17 2.50; H6 3.80 0.49 1.71; Ru(s) -0.81 -1.41 0.09; Ru(s) -0.83 1.38 0.09; Ru(s) 1.87 -1.39 -0.27; Ru(s) 1.82 1.35 -0.28; Ru(s) 4.08 -0.03 0.13"}}, "run_times": ["a search for a fragment's poses with the learned potential PET-MAD (62 atoms): 305 s on 16 vCPUs (Intel Xeon).", "a search for a step's saddles with the learned potential PET-MAD (62 atoms): 512 s on 16 vCPUs (AMD EPYC).", "rev-vdW-DF2 search for a saddle and its ends in our DFT code, with the learned potential PET-MAD choosing the steps, 2 runs (62 atoms): 286 to 603 s each on 16 vCPUs (AMD EPYC, Intel Xeon).", "rev-vdW-DF2 relaxation of a slab in our DFT code (56 atoms): 27 s on 16 vCPUs (AMD EPYC).", "rev-vdW-DF2 single point on a slab in our DFT code, with a search for lower electronic states, 3 runs (56 to 62 atoms): 19 to 441 s each on 16 vCPUs (AMD EPYC, Intel Xeon).", "r²SCAN+rVV10 single point on a slab in our DFT code, with a search for lower electronic states, 2 runs (56 to 62 atoms): 134 to 237 s each on 16 vCPUs (AMD EPYC, Intel Xeon).", "optB88-vdW single point on a slab in our DFT code, with a search for lower electronic states, 2 runs (56 to 62 atoms): 33 to 45 s each on 16 vCPUs (AMD EPYC).", "RPBE single point on a slab in our DFT code, with a search for lower electronic states, 2 runs (56 to 62 atoms): 42 to 65 s each on 16 vCPUs (Intel Xeon).", "searches for saddles and their ends with a learned potential, and not DFT (62 atoms): 13 s on one shared H100.", "rev-vdW-DF2 force constants of an adsorbate by finite differences in our DFT code (62 atoms): 1,143 s on 16 vCPUs (Intel Xeon)."]}